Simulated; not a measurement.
{"formula": "La5Zn2Ga5", "space_group": "C2/m", "property": "Bader charges", "method": {"name": "r²SCAN, with Bader's analysis of the density", "program": "our DFT code", "known_error": "In our tests on over 100 crystals, our DFT code's and VASP's mean charges of an element differed by 0.01 e in the median, and by about 0.3 e at most, in perchlorates, where our DFT code's match a calculation with all the electrons."}, "notes": ["Sites are numbered by element in the order of the structure's list, and are given only where an element's atoms differ by 0.05 e or more.", "A Bader charge is not an oxidation state: in a salt it's usually smaller, and in an alloy it also counts how the atoms share the space.", "Our own script averages the atoms' charges, and gives any maximum of the density on a bond between two like atoms of a non-metal or metalloid to those atoms.", "Electrons between the atoms, as in an electride, count as an atom's unless the density has a maximum there."], "values": {"mean_charges_e": {"La": 1.26, "Zn": -0.52, "Ga": -1.06}, "charges_of_unlike_sites_e": {"La1": 1.38, "La2": 1.23, "La3": 1.24, "Ga1": -0.95, "Ga2": -0.9, "Ga3": -1.26}, "mean_basin_volumes_Å3": {"La": 25.1, "Zn": 20.1, "Ga": 28.1}}, "structure": {"cell": {"a": 15.606, "b": 4.383, "c": 11.498, "beta": 128.86}, "sites": [["La", "2a", 0, 0, 0], ["La", "4i", 0.2987, 0, 0.3991], ["La", "4i", 0.3693, 0, 0.1923], ["Zn", "4i", 0.4068, 0, 0.7504], ["Ga", "2c", 0, 0, 0.5], ["Ga", "4i", 0.0722, 0, 0.3472], ["Ga", "4i", 0.3154, 0, 0.8804]], "relaxed_in": "r²SCAN", "starting_structure": "a calculated one from the Alexandria database"}, "ground_state": {"method": "r²SCAN", "program": "our DFT code", "energy_above_hull_meV_per_atom": 83, "magnetic_order": "none"}, "run_times": {"this_property": ["Our DFT code, r²SCAN single point with Bader charges (12 atoms, 300 k-points): 20 s on 16 vCPUs (AMD EPYC)."]}}